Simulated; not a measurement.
{"material": "amorphous As₂₈Ge₈Se₅₉S₅", "family": "infrared chalcogenide glasses", "design": {"base": "Se", "second": "As", "second_percent": 28, "third": "S", "third_percent": 5, "fourth": "Ge", "fourth_percent": 8}, "nominal_atomic_percent": {"As": 28.0, "Ge": 8.0, "S": 5.0, "Se": 59.0}, "method": "One cell of this glass, which learned potentials quenched from the melt and DFT then relaxed. One cell's values scatter about the glass's. The melts were cooled under a load, which was chosen to bring six trial glasses near their measured densities. So fast a quench leaves more disorder than a real glass has, and the composition may really crystallise or unmix. VASP then calculated the cells in r²SCAN+rVV10 at one k-point, without spin. A cell counts as relaxed if no force is over 0.15 eV/Å. A learned potential proposes how the ions follow a strain or a field, and directions in which it slides are pinned. That can leave one cell's modulus a fifth too high. The moduli are Voigt's averages, an upper bound. Neighbours are counted within 0.4 Å of the sum of their covalent radii but not across four-membered rings, and their means are over the atoms. The mean bond length averages each kind of bond's median. The formation energy is from the elements' crystals and molecules, whose runs had their own cutoff and k-meshes, with no correction. The electrons' responses are plain r²SCAN's. The spectrum is of independent electrons on a finer mesh, with the empty bands raised by HSE06's shift. Tauc's line is fitted where α is 100,000 to 400,000 per cm. The index is at 1550 nm, from that spectrum alone. The index leaves out the defects' absorption, below the Tauc gap or under 0.25 eV in r²SCAN. A nearly gapless cell's index can be a fifth from the others'.", "check_against_measurements": {"summary": "Against measurements on chalcogenide films and glasses, this method's mean error, and its root-mean-square error in a change, were: density 3% low and 4% (32 cases, and 1 with no value); Young's modulus 14% low and 20% (32 cases); index 7% high and 11% (18 cases); dielectric constant κ 4% high and 24% (8 cases, and 2 with no value); Tauc gap 22% low and 29% (27 cases). Over amorphous materials of all sorts, they were 1% high and 2% for 50 bond lengths, and 1% high and 13% for 53 coordination numbers. Between like materials the Tauc gap did no better than predicting no change. There were too few cases to judge dielectric constant κ. No formation energy or thermal conductivity was compared.", "properties": {"density": {"bar": "met", "least_change_taken_as_resolved": "10%"}, "Young's modulus": {"bar": "missed, with an error in a change of 20%, against a bar of 13% and 44% for predicting no change", "least_change_taken_as_resolved": "22%"}, "refractive index": {"bar": "missed, with an error in a change of 11%, against a bar of 3.5% and 22% for predicting no change", "least_change_taken_as_resolved": "13%"}, "mean bond length": {"bar": "missed, with an error in a change of 2.7% among films, against a bar of 2% and 22% for predicting no change", "least_change_taken_as_resolved": "4%"}, "mean coordination number": {"bar": "missed, with an error in a change of 13% (15% among films), against a bar of 10% and 69% for predicting no change", "least_change_taken_as_resolved": "17%"}}, "failed": {"Tauc gap, between like materials": "an error in a change of 29%, against a bar of 9% and 24% for predicting no change"}}, "atoms_in_the_cell": {"As": 28, "Ge": 8, "S": 5, "Se": 59}, "density_g_per_cm3": 4.251, "youngs_modulus_gpa": 13.116, "mean_coordination": 2.44, "mean_bond_length_angstrom": 2.402, "formation_energy_ev_per_atom": -0.083, "bulk_modulus_gpa": 12.149, "shear_modulus_gpa": 4.968, "failures": [], "structure_from_the_learned_potential": {"cubic_cell_side_angstrom": 14.266, "positions_angstrom": {"As": [[1.816, 8.761, 7.412], [4.415, 5.17, 5.229], [2.748, 9.17, 12.011], [0.385, 11.126, 1.812], [2.74, 3.489, 2.54], [5.03, 6.824, 13.827], [0.742, 13.306, 6.454], [9.764, 0.452, 8.766], [1.808, 8.652, 3.878], [10.734, 5.197, 4.799], [1.715, 2.299, 7.24], [10.835, 13.479, 11.921], [11.486, 11.879, 8.808], [2.123, 5.554, 9.314], [3.31, 0.498, 9.823], [13.982, 3.196, 0.791], [6.605, 13.362, 8.756], [9.338, 8.32, 13.842], [7.561, 3.661, 4.47], [2.55, 10.924, 3.208], [5.417, 9.973, 7.114], [3.409, 2.683, 12.329], [12.03, 7.93, 2.885], [7.466, 5.625, 6.998], [9.57, 13.079, 0.433], [8.847, 5.13, 11.079], [5.633, 12.027, 1.483], [13.873, 10.77, 12.452]], "Ge": [[10.125, 10.492, 2.114], [8.682, 2.216, 1.944], [4.25, 0.162, 14.135], [8.634, 10.867, 7.161], [5.23, 6.601, 9.868], [10.153, 5.31, 1.083], [12.122, 4.501, 12.447], [0.233, 1.496, 3.711]], "S": [[9.382, 12.554, 2.622], [0.164, 0.751, 7.807], [4.802, 1.91, 10.726], [10.665, 3.182, 1.456], [12.721, 13.597, 13.169]], "Se": [[0.131, 8.689, 2.006], [5.024, 2.406, 14.122], [7.029, 3.891, 2.131], [11.531, 10.348, 0.302], [5.72, 9.096, 13.241], [7.723, 8.938, 12.091], [12.159, 6.08, 0.016], [12.888, 13.048, 5.276], [3.842, 8.524, 9.871], [3.777, 1.05, 7.55], [12.603, 5.592, 10.411], [8.359, 6.021, 13.991], [4.234, 10.043, 1.763], [4.052, 13.746, 2.119], [2.706, 7.267, 13.443], [7.532, 11.206, 9.247], [3.812, 8.438, 6.042], [1.916, 0.142, 4.673], [9.793, 2.785, 7.986], [1.021, 6.469, 7.35], [9.726, 6.426, 6.648], [1.816, 4.318, 0.493], [0.368, 9.553, 5.594], [4.647, 12.735, 10.005], [8.023, 0.375, 10.379], [1.479, 11.333, 13.954], [8.721, 1.521, 4.2], [10.724, 9.877, 7.661], [8.638, 12.995, 6.038], [5.419, 2.944, 5.252], [0.45, 8.669, 11.528], [13.725, 2.794, 12.698], [1.169, 3.332, 9.383], [10.099, 3.36, 12.04], [8.184, 9.226, 1.485], [12.389, 0.997, 4.703], [7.224, 7.331, 8.761], [11.736, 0.561, 10.17], [6.361, 6.539, 4.904], [4.974, 12.207, 6.105], [8.009, 0.673, 0.303], [0.569, 0.994, 1.416], [6.742, 12.586, 4.658], [10.541, 6.716, 10.378], [0.408, 12.303, 10.685], [5.518, 5.422, 11.919], [3.815, 5.583, 2.9], [13.837, 11.194, 8.811], [12.729, 6.622, 4.789], [8.065, 3.759, 9.179], [0.747, 3.798, 3.959], [5.469, 12.555, 13.349], [9.532, 6.442, 3.117], [7.352, 9.394, 5.818], [4.309, 4.927, 8.484], [11.175, 9.773, 4.114], [11.725, 14.085, 0.854], [2.29, 0.54, 12.862], [10.919, 11.209, 11.029]]}}, "structure_relaxed_by_dft": {"cubic_cell_side_angstrom": 14.307, "positions_angstrom": {"As": [[1.88, 8.798, 7.469], [4.391, 5.197, 5.279], [2.773, 9.165, 12.006], [0.215, 11.075, 1.826], [2.629, 3.517, 2.618], [5.107, 6.887, 13.85], [0.869, 13.243, 6.501], [9.834, 0.558, 8.629], [1.761, 8.681, 3.945], [10.791, 5.249, 4.896], [1.726, 2.203, 7.247], [10.836, 13.726, 11.897], [11.548, 12.009, 8.786], [2.187, 5.531, 9.365], [3.409, 0.545, 9.887], [13.985, 3.137, 0.826], [6.635, 13.42, 8.665], [9.437, 8.306, 13.931], [7.557, 3.732, 4.516], [2.442, 10.957, 3.179], [5.428, 10.086, 7.047], [3.416, 2.712, 12.416], [11.982, 7.971, 2.893], [7.543, 5.707, 6.989], [9.588, 13.14, 0.404], [8.921, 5.256, 11.071], [5.554, 11.974, 1.505], [13.893, 10.748, 12.44]], "Ge": [[10.158, 10.551, 2.136], [8.656, 2.214, 1.972], [4.18, 0.133, 14.213], [8.69, 10.902, 7.126], [5.31, 6.591, 9.895], [10.185, 5.254, 1.102], [12.174, 4.506, 12.517], [0.19, 1.448, 3.772]], "S": [[9.396, 12.622, 2.602], [0.3, 0.59, 7.957], [4.901, 1.889, 10.898], [10.658, 3.108, 1.388], [12.719, 13.624, 13.169]], "Se": [[0.07, 8.626, 2.068], [4.955, 2.384, 14.274], [7.029, 3.91, 2.155], [11.582, 10.404, 0.338], [5.805, 9.152, 13.198], [7.848, 8.916, 12.135], [12.225, 6.028, 0.082], [13.069, 12.943, 5.3], [3.869, 8.473, 9.865], [3.872, 1.118, 7.614], [12.703, 5.605, 10.488], [8.398, 6.029, 14.076], [4.098, 10.018, 1.721], [3.983, 13.707, 2.144], [2.759, 7.259, 13.422], [7.52, 11.241, 9.18], [3.842, 8.468, 6.021], [1.971, 0.253, 4.797], [9.699, 2.91, 7.913], [1.112, 6.488, 7.404], [9.741, 6.661, 6.585], [1.746, 4.336, 0.54], [0.348, 9.564, 5.696], [4.723, 12.815, 9.993], [8.082, 0.413, 10.237], [1.373, 11.269, 14.038], [8.749, 1.58, 4.246], [10.784, 9.946, 7.746], [8.705, 13.038, 6.011], [5.416, 2.979, 5.301], [0.487, 8.665, 11.499], [13.722, 2.737, 12.77], [1.185, 3.341, 9.376], [10.119, 3.452, 12.02], [8.262, 9.205, 1.523], [12.447, 0.841, 4.83], [7.25, 7.4, 8.762], [11.771, 0.694, 10.103], [6.369, 6.523, 4.892], [5.023, 12.278, 5.912], [7.989, 0.662, 0.336], [0.579, 0.943, 1.475], [6.892, 12.553, 4.551], [10.704, 6.812, 10.428], [0.41, 12.326, 10.731], [5.633, 5.458, 11.97], [3.696, 5.615, 2.964], [13.886, 11.213, 8.862], [12.769, 6.659, 4.776], [8.04, 3.792, 9.258], [0.575, 3.784, 3.99], [5.399, 12.549, 13.431], [9.575, 6.374, 3.147], [7.382, 9.414, 5.809], [4.381, 4.86, 8.574], [11.173, 9.826, 4.155], [11.744, 14.161, 0.797], [2.252, 0.575, 12.895], [10.877, 11.457, 11.006]]}}, "run_times": ["melt and quench on a learned NEP in LAMMPS, and an anneal on PET-MAD-S 1.6, 6 runs (100 atoms): 1,252 to 1,293 s each on 4 vCPUs (AMD EPYC).", "r²SCAN+rVV10 relaxation in VASP, 6 runs (100 atoms): 545 to 2,370 s each on 16 vCPUs (AMD EPYC, Intel Xeon).", "r²SCAN response to a field in VASP, 4 runs (100 atoms): 1,056 to 2,585 s each on 16 vCPUs (AMD EPYC, Intel Xeon).", "r²SCAN+rVV10 force constants in VASP, 4 runs (100 atoms): 545 to 1,087 s each on 16 vCPUs (AMD EPYC, Intel Xeon).", "r²SCAN+rVV10 elastic constants in VASP, 5 runs (100 atoms): 730 to 1,078 s each on 16 vCPUs (AMD EPYC, Intel Xeon).", "HSE06 levels in VASP, 4 runs (100 atoms): 170 to 270 s each on 16 vCPUs (AMD EPYC).", "r²SCAN optical spectrum in VASP, 4 runs (100 atoms): 351 to 1,029 s each on 16 vCPUs (AMD EPYC, Intel Xeon).", "r²SCAN+rVV10 elastic constants in VASP, with no result: 1,059 s on 16 vCPUs (Intel Xeon)."]}